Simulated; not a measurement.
{"step": "HfH(cyclo[CCHCHCHCH])CpCl* → HfH(cyclo[CCHCHCHCH])(Cp)* + Cl*", "abbreviations": {"Cp": "cyclopentadienyl, C5H5"}, "face": "HfN(100)", "about": "Part of a network of reactions for the thermal atomic layer deposition of HfN on itself. The slab was cut from the crystal at rev-vdW-DF2's lattice (a = 4.529 Å), and is 6.9 Å thick, with its lowest 50% of atoms held and Hf and N outermost. In rev-vdW-DF2 it had the lowest surface energy of 6 endings with the film's own formula, of 6 low-index faces that aren't polar, each in its smallest cell. In rev-vdW-DF2's tests of this slab with Cl, CO and an adatom, a finer k-mesh than the energies' moved an energy of adsorption by up to 0.02 eV (1.1%), a wider cell (where the site was the same) by 0.01 eV (0.6%), and more held layers by 0.07 eV (3.0%), where the percentages are of those energies' mean size. Its low work function can bring the program's warning of density in the vacuum, but 7.5 Å more vacuum moved the energies of NH₃, NH₂ and Br by at most 0.001 eV (0.1% of their binding). Vibrations are taken on a rigid slab, so by the reduced mass the stretch of a bond to one of its N, other than H's, can be a quarter or more too low.", "method": "Plane-wave PAW DFT in our DFT code. rev-vdW-DF2 made the structures and vibrations, from starts that learned potentials proposed, and r²SCAN+rVV10, optB88-vdW and RPBE are single points on those structures. optB88-vdW is close kin to rev-vdW-DF2, so their agreement shows little, and RPBE has no dispersion, so it binds large fragments too weakly. A star marks what is adsorbed. Each fragment is alone in its cell on a clean face, where a film that grows is crowded and rough. Energies are electronic, with no zero-point energy unless they say so. The slab is Hf60N60, with its lowest 60 atoms held, in a cell of 1.54 nm² by 27.5 Å, with a dipole correction. Its k-mesh is 2×2 shifted for structures and 3×3 shifted for energies, which are extrapolated from a Gaussian smearing of 0.2 eV. Each energy had a search for lower electronic states. rev-vdW-DF2's also tested for a magnet, and the other methods have spin only where it found one. Wavenumbers are with the slab held still, so by the reduced mass the stretch of a bond to one of its atoms is too low, by up to about half where that atom is much the lighter. Reactants and products are each at their lowest found, and apart, from runs that aren't among those timed here. Atoms count as bonded within 1.22 times the sum of their covalent radii plus 0.1 Å, and hollows of different stacking aren't told apart.", "search": "The learned potential PET-MAD began 18 scans and 40 guesses with the bonds half made, and refined the lowest, which it also tried at 24 other places. Another learned potential climbed from 32 copies of the lowest tops. DFT tried 4 of the lowest paths, and a lower one may exist. Moves between sites and conformers are taken to be faster than the step. One calculator jumped between all these structures, which is the likely cause of any warning on its trajectory's energy.", "known_errors": ["Against 15 barriers of small molecules on Ru, Rh, Ir and NiAl, derived from measurements (three are those of functionals that match molecular beams, one of them RPBE), the mean absolute error was 0.41 eV (46% of the mean size) in rev-vdW-DF2, 0.50 (55%) in r²SCAN+rVV10, 0.35 (39%) in optB88-vdW and 0.16 (18%) in RPBE. On average rev-vdW-DF2 put the 7 from the gas 0.56 eV (77%) too low, the 5 splittings on the surface 0.29 eV (31%) too low and the 3 recombinations 0.28 eV (22%) too high. In rev-vdW-DF2, 29 differences between them of over 0.2 eV (0.87 on average) were 58% off, and 86% had the right sign. So rev-vdW-DF2 missed our pass mark (0.2 eV and 25%, with differences under 50% off and 85% right in sign). RPBE met it. Trends between faces are barely tested. No measured case had a halogen, a precursor or a large ligand, or was on Mo or a silicide.", "In all 26 whole reactions that were checked against tabulated enthalpies (of metal halides, carbonyls and RuO₄), all four methods put the way from the gaseous precursor to the film too far uphill, by a mean 1.6 to 1.9 eV a molecule (47% to 57% of the mean size). Their spread doesn't show this error, and how it's shared among the steps is unknown.", "A random 162 steps were searched again on PET-MAD alone, about three times as hard and from another seed. In rev-vdW-DF2 its top was over 0.1 eV lower (about 14% of a typical barrier) in 24, and that much higher in 11. Only 10 of the lower ones were converged saddles that lead to the products, and those were at most 0.5 eV lower.", "As a test of the program alone, VASP made r²SCAN+rVV10 single points on the same structures for 1099 steps of smaller fragments without spin. Its barriers differed from our DFT code's by a mean 0.004 eV (0.6% of their mean size), and by at most 0.03."], "outcome": "The top is a saddle that was converged on DFT's forces, with a negative curvature along its mode. DFT relaxations from its two sides gave the structures before and after it. Those could stop at 0.05 eV/Å, so either may be a shelf and no true minimum.", "top_above_the_reactants_eV": {"rev-vdW-DF2": 0.27, "r²SCAN+rVV10": 0.25, "optB88-vdW": 0.25, "RPBE": 0.3, "range": "0.05 eV, 19% of their mean size (0.02 eV without RPBE)"}, "reaction_energy_eV": {"rev-vdW-DF2": 0.09, "r²SCAN+rVV10": 0.0, "optB88-vdW": 0.11, "RPBE": -0.24, "range": "0.35 eV, 318% of their mean size (0.11 eV without RPBE)", "signs": "differ, but only by RPBE's"}, "rates": {"about": "By transition-state theory, at kT/h over the highest in free energy of the top and the two sides, with no tunnelling, diffusion or count of equivalent paths. Where two fragments meet, a constant is per site, and is to be multiplied by both coverages. The adsorbate's atoms vibrate harmonically on a rigid slab, with imaginary modes and those under 50 cm⁻¹ raised to that, which understates the entropy of what is loosely bound.", "°C": [200, 300, 400], "forward": {"rev-vdW-DF2_zero_point_change_to_the_top_eV": -0.02, "rev-vdW-DF2_prefactor_over_the_top_at_300_°C_per_s": "2.7e+12", "log10_rate_constant_per_s": {"rev-vdW-DF2": [9.8, 10.3, 10.6], "r²SCAN+rVV10": [10.0, 10.4, 10.7], "optB88-vdW": [9.9, 10.4, 10.7], "RPBE": [9.5, 10.0, 10.4], "range": [0.5, 0.4, 0.3], "range_without_RPBE": [0.2, 0.1, 0.1]}}, "backward": {"rev-vdW-DF2_zero_point_change_to_the_top_eV": -0.06, "rev-vdW-DF2_prefactor_over_the_top_at_300_°C_per_s": "2.5e+12", "log10_rate_constant_per_s": {"rev-vdW-DF2": [11.0, 11.3, 11.5], "r²SCAN+rVV10": [10.3, 10.7, 11.0], "optB88-vdW": [11.4, 11.6, 11.8], "RPBE": [7.2, 8.1, 8.8], "range": [4.2, 3.5, 3.0], "range_without_RPBE": [1.1, 0.9, 0.8]}}}, "in_rev-vdW-DF2": {"apart": {"HfH(cyclo[CCHCHCHCH])CpCl*": "Hf to 4 Hf and 1 N; C to 1 Hf; Cl to 1 Hf; H to 1 Hf", "HfH(cyclo[CCHCHCHCH])(Cp)*": "Hf to 4 Hf and 1 N; C to 1 Hf (×2); H to 1 Hf (×2)", "Cl*": "Cl to 1 Hf"}, "along_the_path": {"before": {"eV_against_the_top_on_the_structures_mesh": -0.26, "parting_Hf1–Cl21_Å": 2.63, "bonded": "Hf to 4 Hf and 1 N; C to 1 Hf; Cl to 1 Hf; H to 1 Hf"}, "top": {"eV_against_the_top_on_the_structures_mesh": 0.0, "parting_Hf1–Cl21_Å": 3.35, "bonded": "Hf to 4 Hf and 1 N; C to 1 Hf; Cl to 2 Hf; H to 1 Hf"}, "after": {"eV_against_the_top_on_the_structures_mesh": -0.25, "parting_Hf1–Cl21_Å": 4.99, "bonded": "Hf to 4 Hf and 1 N; C to 1 Hf; Cl to 1 Hf; H to 1 Hf"}}, "at_the_top": {"bonds_to_the_slab_Å": {"Hf1–N(s)": [2.2], "Hf1–Hf(s)": [3.07, 3.18, 3.21, 3.35], "C12–Hf(s)": [2.36], "Cl21–Hf(s)": [2.65, 2.99], "H22–Hf(s)": [2.02]}, "own_bonds_Å": {"Hf1–C2": 2.49, "Hf1–C4": 2.53, "C2–C4": 1.43, "Hf1–C6": 2.55, "C4–C6": 1.42, "Hf1–C8": 2.52, "C6–C8": 1.42, "Hf1–C10": 2.48, "C2–C10": 1.42, "C8–C10": 1.42, "Hf1–C12": 2.31, "C12–C13": 1.46, "C13–C15": 1.41, "C15–C17": 1.42, "C12–C19": 1.46, "C17–C19": 1.42, "Hf1–H22": 1.93}, "bader_charge_e": -1.42, "bader_charges_e": {"Hf1": 1.75, "C2": -0.17, "C4": -0.25, "C6": -0.12, "C8": -0.15, "C10": -0.16, "C12": -0.68, "C13": -0.17, "C15": -0.11, "C17": -0.14, "C19": -0.17, "Cl21": -0.73}, "work_function_eV": {"clean": 2.87, "with_it": 3.33}, "d_band_centre_of_the_bonded_atoms_when_clean_eV": 1.44, "largest_move_of_a_slab_atom_Å": 0.19, "wavenumbers_cm-1": "47i 61 66 76 80 87 109 136 140 148 159 210 215 220 256 269 293 317 590 592 593 627 634 704 729 758 763 794 806 811 819 826 828 837 858 880 975 987 994 1012 1034 1035 1048 1082 1099 1104 1123 1230 1237 1316 1339 1347 1381 1384 1405 1410 1466 2981 3062 3066 3079 3094 3131 3138 3146 3154", "structure_Å": "Hf1 0.00 0.00 2.19; C2 0.14 -2.23 3.27; H3 0.85 -2.97 2.91; C4 -1.23 -2.11 2.87; H5 -1.79 -2.85 2.28; C6 -1.82 -1.06 3.63; H7 -2.84 -0.72 3.55; C8 -0.83 -0.54 4.50; H9 -0.96 0.28 5.20; C10 0.38 -1.26 4.28; H11 1.33 -1.09 4.79; C12 1.17 1.99 2.30; C13 2.59 2.29 2.48; H14 3.35 1.51 2.58; C15 2.78 3.66 2.77; H16 3.73 4.12 3.06; C17 1.52 4.30 2.74; H18 1.31 5.33 3.03; C19 0.55 3.31 2.44; H20 -0.53 3.46 2.49; Cl21 3.17 -1.08 2.32; H22 -1.65 0.96 1.94; Hf(s) -2.09 1.00 -0.04; Hf(s) 1.08 1.80 -0.05; Hf(s) -1.28 -2.14 -0.04; Hf(s) 1.88 -1.37 0.02; N(s) -0.10 -0.15 -0.01; Hf(s) 4.90 -0.60 -0.06"}}, "notes": ["Whatever has over nine atoms other than H is in a wider cell than the rest. Each energy is taken against its own cell's clean slab."], "run_times": ["a search for a fragment's poses with the learned potential PET-MAD (142 atoms): 949 s on 16 vCPUs (AMD EPYC).", "a search for a step's saddles with the learned potential PET-MAD (142 atoms): 1,505 s on 16 vCPUs (Intel Xeon).", "rev-vdW-DF2 search for a saddle and its ends in our DFT code, with the learned potential PET-MAD choosing the steps, 2 runs (142 atoms): 2,533 to 6,756 s each on 16 vCPUs (AMD EPYC, Intel Xeon).", "rev-vdW-DF2 relaxation of a slab in our DFT code (120 atoms): 125 s on 16 vCPUs (AMD EPYC).", "a run of our DFT code that needed more memory, 2 runs (120 to 142 atoms): 256 to 345 s each on 16 vCPUs (AMD EPYC).", "rev-vdW-DF2 single point on a slab in our DFT code, with a search for lower electronic states, 2 runs (120 to 142 atoms): 690 to 1,102 s each on 32 vCPUs (AMD EPYC, Intel Xeon).", "r²SCAN+rVV10 single point on a slab in our DFT code, with a search for lower electronic states, 2 runs (120 to 142 atoms): 620 to 994 s each on 16 vCPUs (AMD EPYC, Intel Xeon).", "optB88-vdW single point on a slab in our DFT code, with a search for lower electronic states, 2 runs (120 to 142 atoms): 217 to 323 s each on 16 vCPUs (AMD EPYC, Intel Xeon).", "RPBE single point on a slab in our DFT code, with a search for lower electronic states, 2 runs (120 to 142 atoms): 226 to 514 s each on 16 vCPUs (Intel Xeon).", "rev-vdW-DF2 single point on a slab in our DFT code, with a search for lower electronic states (120 atoms): 122 s on 16 vCPUs (AMD EPYC).", "searches for saddles and their ends with a learned potential, and not DFT (142 atoms): 11 s on one shared H100.", "rev-vdW-DF2 force constants of an adsorbate by finite differences in our DFT code, 4 runs (142 atoms): 1,449 to 2,181 s each on 16 vCPUs (AMD EPYC)."]}